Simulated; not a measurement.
{"formula": "BaZnF4", "space_group": "Cmc2_1", "property": "electric field gradients and quadrupole couplings", "method": {"name": "r²SCAN", "program": "dft", "known_error": "In our tests on 74 crystals, 83 quadrupole couplings of various elements lay typically 10% from the measured ones, and within 25% four times in five, though small ones can be far off."}, "notes": ["The gradients are for atoms at rest. Vzz is the tensor's principal value of largest size. A coupling is the size of eQVzz/h, for the isotope's tabulated quadrupole moment Q (Stone, IAEA, INDC(NDS)-0833, 2021). A site's number counts its element's sites in the structure's order.", "The remaining notes are on the crystal's structure and ground state.", "The gap of a halide in r²SCAN is typically 25 to 35% too narrow, by our tests."], "values": {"sites": {"Ba": {"Vzz_1e21_V_per_m2": 13.1, "asymmetry": 0.26, "isotope": "137Ba", "quadrupole_coupling_size_MHz": 74.8, "highest_NQR_line_MHz": 37.8}, "Zn": {"Vzz_1e21_V_per_m2": 3.59, "asymmetry": 0.53, "Vzz_axis": "along a (towards a neighbouring F)", "isotope": "67Zn", "quadrupole_coupling_size_MHz": 10.6, "highest_NQR_line_MHz": 3.03}, "F1": {"Vzz_1e21_V_per_m2": 7.52, "asymmetry": 0.11}, "F2": {"Vzz_1e21_V_per_m2": 4.67, "asymmetry": 0.03}, "F3": {"Vzz_1e21_V_per_m2": 5.31, "asymmetry": 0.1}, "F4": {"Vzz_1e21_V_per_m2": 7.48, "asymmetry": 0.22}}}, "structure": {"cell": {"a": 4.212, "b": 14.5, "c": 5.822}, "sites": [["Ba", "4a", 0, 0.1464, 0], ["Zn", "4a", 0, 0.4121, 0.0375], ["F", "4a", 0, 0.0779, 0.5483], ["F", "4a", 0, 0.3012, 0.2396], ["F", "4a", 0, 0.3311, 0.7672], ["F", "4a", 0, 0.4718, 0.3612]], "relaxed_in": "r²SCAN", "starting_structure": "a measured one from the Crystallography Open Database"}, "ground_state": {"method": "r²SCAN", "program": "dft", "energy_above_hull_meV_per_atom": 2, "magnetic_order": "none"}, "run_times": {"this_property": ["r²SCAN single point with electric field gradients (12 atoms, 216 k-points): 18 s on 4 vCPUs (AMD EPYC)."]}}